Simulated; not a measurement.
{"formula": "YAl2Sn", "space_group": "P4/mmm", "property": "relaxed structure and formation energy", "method": {"name": "r²SCAN", "program": "dft", "known_error": "On alloys and other crystals with few anions or none in our tests, it missed measured formation enthalpies by 0.05 eV per atom and volumes by 1.5% on average. Its competing phases and elements may have used any of our builds. Put on one zero, their energies agreed within 0.13 meV per atom in nine of ten, but about one magnetic run in fifty ended in another state."}, "notes": ["A learned potential took the relaxation's first steps, and DFT finished it. No distortion of lower symmetry was looked for, except any that an order of spins or orbitals brings, so the crystal may be unstable against one.", "The values with spin–orbit coupling rest on a further run, with no atom moved. All the others leave it out.", "The hull is built from a list of measured and predicted phases of these elements, in the same method. Most of those were relaxed by a learned potential and then loosely by DFT, which in a few left the potential's cell as it was.", "In our tests the cohesive energies of 22 transition metals missed by 0.4 eV per atom on average, and a compound carries its elements' errors in proportion.", "The states at the Fermi level are averaged over about 0.1 eV.", "The formation energy is relative to hcp Y (ferromagnetic in r²SCAN, unlike the real metal; the moments lower that metal by about 40 meV per Y atom), fcc Al and grey Sn.", "Our list of phases has no other structure of this formula, so none was compared.", "r²SCAN puts grey tin, the reference for Sn, about 0.1 eV per atom too far below white tin, the metal (against the real difference in Mehl et al., arXiv:2010.07168). So a metal's formation energy can be about 0.1 eV too high for each Sn atom, as our fit to measured intermetallics also finds, with a wide scatter. That changes its energy above the hull only where elemental Sn is a competing phase."], "structure": {"cell": {"a": 4.409, "c": 4.392}, "sites": [["Y", "1a", 0, 0, 0], ["Al", "2e", 0, 0.5, 0.5], ["Sn", "1c", 0.5, 0.5, 0]], "relaxed_in": "r²SCAN", "before_relaxation": {"source": "a calculated one from the Alexandria database", "space_group": "P4/mmm", "cell": {"a": 4.439, "c": 4.385}, "sites": [["Y", "1a", 0, 0, 0], ["Al", "2e", 0, 0.5, 0.5], ["Sn", "1c", 0.5, 0.5, 0]]}}, "values": {"formation_energy_eV_per_atom": -0.379, "energy_above_hull_meV_per_atom": 94, "cohesive_energy_eV_per_atom": 4.02, "band_gap_eV": 0.0, "states_at_fermi_level_per_eV_per_atom": 0.48, "unenhanced_sommerfeld_coefficient_mJ_per_K2_per_mol_of_atoms": 1.13, "density_g_per_cm3": 5.09, "volume_Å3_per_atom": 21.34, "magnetic_order": "none", "formation_energy_with_spin_orbit_eV_per_atom": -0.379, "band_gap_with_spin_orbit_eV": 0.0, "states_at_fermi_level_with_spin_orbit_per_eV_per_atom": 0.48, "dimensions_of_bonding": 3, "is_polar": false, "nearest_neighbours_Å": {"Al–Sn": 3.11, "Y–Al": 3.11}, "neighbours": {"Y": "8 Al at 3.11 Å and 4 Sn at 3.12 Å [cuboctahedron]", "Al": "4 Y at 3.11 Å, 4 Sn at 3.11 Å and 4 Al at 3.12 Å [cuboctahedron]", "Sn": "8 Al at 3.11 Å and 4 Y at 3.12 Å [cuboctahedron]"}, "lowest_mixture_of_other_formulas": [{"formula": "YAl3", "space_group": "P6_3/mmc", "share_of_atoms": 0.5, "formation_energy_eV_per_atom": -0.468, "structure_is_from": "the Materials Project"}, {"formula": "YSn2", "space_group": "Cmcm", "share_of_atoms": 0.375, "formation_energy_eV_per_atom": -0.639, "structure_is_from": "the Materials Project"}, {"formula": "Al", "share_of_atoms": 0.125}], "energy_above_that_mixture_meV_per_atom": 94}, "notes_on_the_results": {"notes": ["No moments survive from a start with parallel spins."]}, "run_times": {"relaxation_and_ground_state": ["The learned potential PET-MAD, first guess at the structure, which DFT may not use (4 atoms): 12 s on 4 vCPUs (AMD EPYC).", "r²SCAN single point, 3 runs (4 atoms): from 5 s (108 k-points, spin-polarised) to 6 s (360 k-points, spin-polarised, light settings) on 4 vCPUs, summing to 16 s.", "r²SCAN relaxation (4 atoms, 432 k-points, 5 steps): 8 s on 4 vCPUs (AMD EPYC).", "r²SCAN relaxation (4 atoms, 2,420 k-points, 4 steps): 9 s on 16 vCPUs (AMD EPYC).", "r²SCAN single point with band energies (4 atoms, 500 k-points, bands at 249 k-points): 10 s on 4 vCPUs (Intel Xeon).", "r²SCAN single point with density of states (4 atoms, 1,458 k-points): 10 s on 4 vCPUs (Intel Xeon).", "r²SCAN+SOC single point with density of states (4 atoms, 1,458 k-points): 11 s on 16 vCPUs (AMD EPYC).", "Together these used 9.1 vCPU-minutes."]}}